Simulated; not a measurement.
{"material": "amorphous SiO₂/largely crystalline HfO₂ with an oxide layer of 75% Ba and 25% Cs", "family": "dipole layers between amorphous silica and largely crystalline hafnia", "design": {"dopant": "Ba", "codopant": "Cs", "share": 25}, "added_cations_1e14_per_cm2": {"Ba": 5.44, "Cs": 1.81}, "method": "Learned potentials made this structure. NEP89 quenched the two films, and PET-MAD relaxed them, and then, with every mass set to 25 u, melted the middle of the stack at 5000 K, held it at 3200 K for 4.5 ps, cooled it to 1400 K in 9 ps and then to 100 K, and relaxed it. r²SCAN at 500 eV (PAW, Γ point, dipole correction) then relaxed it for up to 12 steps, towards 0.12 eV/Å. Atoms tagged 0 stayed where the potentials put them, and those tagged 2 moved as one body. The undoped stacks' and crystalline oxides' values were calculated beforehand in the DFT code, with the same PAW files. A threshold shift is the vacuum step of a blank, which is the same stack with a layer of HfO₂, less this stack's.", "check_against_measurements": "This method missed its check: for six elements, differences between mean shifts were 0.32 V off, where 0.25 was allowed and predicting no change gives 0.44. That supports a large change's direction, and not its size. The other quantities are unchecked. No measured shift was compared for Ba. No measured shift was compared for Cs.", "limits": "There is no silicon channel, gate metal or fixed charge, and the layer was put at the interface by hand. The potentials have no explicit long-range electrostatics. PET-MAD's energies favour large dipoles more than r²SCAN's do, so it probably exaggerates differences between layers. The slab's free faces can set its gap. The melt's height is fixed by an assumed volume for each oxide, which the added thickness mostly repeats.", "note": "This is one small glass. Its step scatters from glass to glass by 0.6 to 1.2 V, depending on the layer, so only the mean of many is a prediction. A state's shares are as the DFT code divides it among the atoms, and another division would give other shares.", "zero_of_the_shifts": "The blank only adds HfO₂ to HfO₂, which should shift nothing, yet its vacuum step lies 0.26 ± 0.05 V from that of the stack with no layer, for an unknown cause. So the zero of these shifts is unsure by about that much, and those from the blank were mostly more negative than the measured ones.", "threshold_shift_of_all_cells_V": {"mean": -1.542, "standard_error": 0.089, "cells": 127, "mean_from_the_stack_with_no_layer": -1.273}, "r2SCAN": {"vacuum_step_hafnia_less_silica_eV": 0.834, "slab_gap_eV": 2.693, "highest_filled_state_shares": {"O": 0.86, "Si": 0.0, "Hf": 0.0, "Ba": 0.11, "Cs": 0.03}, "lowest_empty_state_shares": {"O": 0.68, "Si": 0.26, "Hf": 0.0, "Ba": 0.02, "Cs": 0.04}, "threshold_shift_V": -1.936, "largest_force_left_eV_per_angstrom": 0.074, "dopants": {"Ba": {"effective_coordination_number": 4.88, "oxygen_bond_angstrom": 2.633, "share_of_its_oxygens_on_Si": 0.14, "share_of_its_oxygens_on_Hf": 0.82}, "Cs": {"effective_coordination_number": 5.52, "oxygen_bond_angstrom": 3.082, "share_of_its_oxygens_on_Si": 0.75, "share_of_its_oxygens_on_Hf": 0.25}}, "Si_O_Si_bridges": 46, "oxygens_on_one_Si": 4, "O_O_bonds": 0}, "structure_from_the_learned_potentials": {"cell_angstrom": [10.5, 10.5, 30.0], "elements": "O Si O Si O O Si Si O Si O Si O O O O Si O O O O Si Si O O O Si O O O O O Si O O O O Si O O O O Si O O Si Si Si O O O Si O O Si O O O O O O Si Si O O O O O Si Si Si Si O O O O O Hf O Hf O Hf O O O O Hf O O O Hf O O O Hf Hf O O O O O Hf O O O Hf O O O O O Hf Hf Hf Hf Hf Hf O O Hf O O O O Hf Hf O Hf O O Hf O Hf O O O O Hf Hf Hf O O O O O Ba Ba O Cs Ba O Ba O Cs O Ba O O Ba", "tags": "110001111000001110101000011001101010100010010100000011001001111111111100121211121111221212211211111221221222122112122122212212122222111122121211111111111111111", "positions_angstrom": [[2.253, 7.547, 13.196], [7.176, 1.198, 10.716], [5.775, 4.204, 5.576], [0.482, 7.724, 6.219], [7.397, 4.171, 7.586], [2.696, 3.381, 9.954], [4.586, 0.292, 11.532], [5.776, 8.08, 12.364], [8.983, 7.454, 14.495], [7.151, 4.893, 6.139], [1.87, 5.605, 8.455], [2.647, 4.184, 8.465], [4.549, 8.046, 6.477], [10.038, 4.964, 7.451], [7.0, 2.434, 9.677], [7.304, 5.295, 10.268], [6.455, 6.609, 9.81], [0.224, 9.252, 5.675], [7.683, 7.673, 9.688], [6.677, 8.81, 7.59], [5.876, 1.281, 11.671], [1.114, 0.074, 6.128], [10.056, 5.0, 5.82], [2.691, 8.866, 8.38], [0.391, 0.531, 7.496], [3.367, 1.403, 11.796], [2.237, 1.963, 10.684], [0.072, 7.45, 7.795], [1.223, 1.496, 5.346], [10.035, 5.937, 9.895], [0.844, 2.203, 11.543], [8.544, 4.627, 5.315], [2.667, 9.718, 9.754], [0.797, 4.043, 5.339], [1.33, 10.056, 13.431], [3.434, 2.932, 5.63], [7.072, 10.252, 9.977], [5.918, 7.465, 7.108], [4.088, 4.281, 7.73], [10.306, 6.548, 5.337], [3.668, 8.497, 15.316], [8.363, 1.619, 7.681], [0.286, 5.98, 8.475], [9.308, 3.744, 10.984], [2.669, 10.062, 6.181], [8.883, 7.536, 12.921], [9.507, 0.617, 8.303], [7.537, 9.067, 8.936], [5.611, 6.534, 8.4], [2.092, 7.518, 6.167], [8.942, 9.605, 8.408], [4.738, 3.371, 6.533], [8.494, 1.442, 11.683], [9.89, 1.39, 9.649], [7.131, 2.637, 8.07], [1.788, 3.089, 7.593], [8.836, 6.023, 12.247], [5.706, 2.26, 7.304], [6.842, 6.506, 6.171], [10.228, 8.248, 12.299], [1.921, 8.953, 10.97], [9.801, 2.222, 11.004], [3.55, 7.338, 14.257], [7.395, 8.253, 12.564], [5.046, 7.177, 13.485], [2.066, 0.742, 9.632], [5.509, 7.219, 10.981], [4.235, 10.058, 10.134], [1.316, 8.77, 12.527], [8.871, 5.281, 10.811], [1.808, 2.898, 5.955], [3.081, 8.616, 6.815], [10.386, 1.793, 19.539], [1.957, 8.962, 24.681], [0.249, 4.539, 19.148], [5.457, 8.96, 24.677], [0.205, 9.713, 19.035], [0.167, 8.494, 20.686], [1.802, 0.888, 17.33], [3.708, 2.562, 24.243], [1.965, 4.776, 21.058], [3.779, 3.505, 20.713], [7.758, 1.919, 19.529], [5.423, 7.517, 20.687], [3.71, 4.032, 22.852], [7.209, 4.031, 22.861], [5.489, 6.036, 19.273], [1.966, 6.519, 24.625], [1.985, 7.572, 20.796], [0.206, 4.035, 22.864], [7.206, 2.558, 24.248], [8.926, 7.432, 20.743], [5.286, 2.352, 20.356], [8.956, 6.518, 24.632], [3.731, 8.724, 20.566], [0.339, 3.36, 20.698], [8.71, 0.708, 17.107], [8.94, 9.97, 21.043], [1.889, 10.065, 21.086], [1.96, 3.711, 24.673], [7.211, 1.306, 22.661], [3.768, 4.96, 16.722], [3.715, 6.56, 22.667], [0.199, 1.309, 22.666], [7.216, 7.102, 18.998], [5.46, 5.149, 23.149], [0.204, 9.28, 22.867], [7.21, 6.558, 22.67], [0.357, 3.255, 15.054], [3.706, 9.28, 22.86], [8.955, 3.709, 24.681], [8.958, 5.92, 19.202], [1.935, 6.022, 19.334], [3.708, 7.811, 24.254], [1.693, 0.667, 19.27], [0.207, 7.814, 24.26], [8.957, 5.15, 23.157], [1.983, 5.762, 17.274], [5.458, 1.266, 24.613], [7.207, 7.81, 24.257], [3.706, 1.305, 22.661], [8.986, 4.341, 21.034], [7.209, 9.278, 22.863], [5.458, 6.516, 24.626], [8.887, 0.347, 19.006], [0.205, 2.562, 24.251], [5.431, 4.834, 21.063], [5.458, 10.394, 23.144], [0.209, 6.561, 22.675], [8.955, 8.961, 24.685], [1.955, 10.397, 23.15], [5.454, 3.708, 24.674], [7.155, 8.608, 20.604], [3.43, 9.956, 18.999], [5.424, 5.921, 17.18], [3.65, 7.183, 18.988], [1.955, 1.27, 24.618], [8.955, 10.398, 23.151], [7.084, 3.339, 20.659], [1.96, 5.151, 23.151], [3.77, 4.537, 18.962], [8.953, 1.267, 24.624], [2.215, 2.343, 20.305], [5.457, 9.947, 21.068], [0.246, 7.106, 19.061], [5.489, 0.956, 18.31], [9.616, 3.092, 17.165], [9.014, 5.83, 17.24], [5.337, 4.111, 13.223], [0.439, 5.659, 15.114], [7.155, 4.596, 19.151], [2.225, 1.679, 14.941], [5.008, 9.532, 12.477], [9.131, 0.257, 14.377], [7.251, 9.638, 18.901], [2.007, 8.673, 17.107], [3.342, 5.834, 14.854], [4.087, 3.204, 16.028], [7.285, 7.564, 16.497]]}, "structure_after_r2SCAN": {"cell_angstrom": [10.5, 10.5, 30.0], "elements": "O Si O Si O O Si Si O Si O Si O O O O Si O O O O Si Si O O O Si O O O O O Si O O O O Si O O O O Si O O Si Si Si O O O Si O O Si O O O O O O Si Si O O O O O Si Si Si Si O O O O O Hf O Hf O Hf O O O O Hf O O O Hf O O O Hf Hf O O O O O Hf O O O Hf O O O O O Hf Hf Hf Hf Hf Hf O O Hf O O O O Hf Hf O Hf O O Hf O Hf O O O O Hf Hf Hf O O O O O Ba Ba O Cs Ba O Ba O Cs O Ba O O Ba", "tags": "110001111000001110101000011001101010100010010100000011001001111111111100121211121111221212211211111221221222122112122122212212122222111122121211111111111111111", "positions_angstrom": [[2.103, 7.626, 13.042], [7.133, 1.197, 10.705], [5.775, 4.204, 5.576], [0.482, 7.724, 6.219], [7.397, 4.171, 7.586], [2.701, 3.382, 9.944], [4.536, 0.237, 11.565], [5.63, 7.973, 12.41], [8.871, 7.314, 14.516], [7.151, 4.893, 6.139], [1.87, 5.605, 8.455], [2.647, 4.184, 8.465], [4.549, 8.046, 6.477], [10.038, 4.964, 7.451], [6.959, 2.436, 9.665], [7.292, 5.29, 10.219], [6.422, 6.608, 9.834], [0.224, 9.252, 5.675], [7.632, 7.693, 9.721], [6.677, 8.81, 7.59], [5.83, 1.227, 11.648], [1.114, 0.074, 6.128], [10.056, 5.0, 5.82], [2.691, 8.866, 8.38], [0.391, 0.531, 7.496], [3.333, 1.374, 11.782], [2.226, 1.954, 10.677], [0.072, 7.45, 7.795], [1.223, 1.496, 5.346], [10.009, 5.927, 9.88], [0.838, 2.237, 11.517], [8.544, 4.627, 5.315], [2.59, 9.708, 9.754], [0.797, 4.043, 5.339], [1.021, 10.107, 13.173], [3.434, 2.932, 5.63], [7.042, 10.269, 9.931], [5.918, 7.465, 7.108], [4.088, 4.281, 7.73], [10.306, 6.548, 5.337], [3.386, 8.573, 15.251], [8.363, 1.619, 7.681], [0.286, 5.98, 8.475], [9.293, 3.705, 10.889], [2.669, 10.062, 6.181], [8.766, 7.408, 12.947], [9.507, 0.617, 8.303], [7.537, 9.067, 8.936], [5.611, 6.534, 8.4], [2.092, 7.518, 6.167], [8.942, 9.605, 8.408], [4.738, 3.371, 6.533], [8.456, 1.43, 11.648], [9.904, 1.348, 9.657], [7.131, 2.637, 8.07], [1.788, 3.089, 7.593], [8.787, 5.896, 12.258], [5.706, 2.26, 7.304], [6.842, 6.506, 6.171], [10.024, 8.162, 12.222], [1.684, 8.926, 10.821], [9.785, 2.189, 11.008], [3.267, 7.386, 14.217], [7.248, 8.066, 12.614], [4.795, 7.122, 13.495], [2.075, 0.761, 9.595], [5.418, 7.142, 10.99], [4.153, 9.969, 10.194], [1.088, 8.755, 12.386], [8.844, 5.24, 10.788], [1.808, 2.898, 5.955], [3.081, 8.616, 6.815], [9.787, 1.195, 19.337], [1.355, 8.332, 24.498], [-0.355, 3.928, 18.93], [4.856, 8.33, 24.494], [-0.374, 9.102, 18.835], [-0.41, 7.901, 20.531], [1.367, 0.279, 17.207], [3.106, 1.932, 24.06], [1.369, 4.168, 20.856], [3.184, 2.939, 20.494], [7.166, 1.299, 19.352], [4.834, 6.888, 20.539], [3.108, 3.402, 22.669], [6.608, 3.401, 22.678], [4.938, 5.438, 19.105], [1.364, 5.889, 24.442], [1.391, 6.936, 20.638], [-0.395, 3.405, 22.681], [6.605, 1.928, 24.064], [8.361, 6.813, 20.644], [4.68, 1.765, 20.159], [8.355, 5.888, 24.449], [3.134, 8.065, 20.433], [-0.245, 2.763, 20.493], [8.051, 0.01, 16.957], [8.354, 9.356, 20.862], [1.26, 9.442, 20.911], [1.359, 3.081, 24.49], [6.61, 0.676, 22.478], [3.225, 4.701, 16.545], [3.114, 5.93, 22.483], [-0.402, 0.679, 22.483], [6.668, 6.484, 18.918], [4.858, 4.519, 22.966], [-0.397, 8.65, 22.684], [6.609, 5.928, 22.487], [-0.549, 2.711, 15.045], [3.104, 8.65, 22.677], [8.354, 3.079, 24.498], [8.392, 5.337, 19.096], [1.329, 5.433, 19.162], [3.107, 7.181, 24.07], [1.098, 0.061, 19.124], [-0.395, 7.184, 24.077], [8.356, 4.52, 22.973], [1.376, 5.286, 17.098], [4.857, 0.636, 24.43], [6.606, 7.18, 24.074], [3.105, 0.675, 22.478], [8.391, 3.751, 20.834], [6.608, 8.648, 22.679], [4.857, 5.886, 24.443], [8.318, -0.275, 18.861], [-0.396, 1.932, 24.068], [4.845, 4.221, 20.871], [4.857, 9.764, 22.96], [-0.392, 5.931, 22.492], [8.354, 8.332, 24.502], [1.354, 9.768, 22.966], [4.853, 3.078, 24.49], [6.58, 7.963, 20.494], [2.8, 9.28, 18.877], [4.954, 5.505, 17.026], [3.068, 6.564, 18.815], [1.354, 0.64, 24.434], [8.354, 9.768, 22.967], [6.475, 2.722, 20.479], [1.359, 4.521, 22.968], [3.203, 3.968, 18.718], [8.352, 0.637, 24.441], [1.628, 1.75, 20.117], [4.866, 9.335, 20.862], [-0.361, 6.514, 18.928], [4.875, 0.144, 18.294], [8.532, 2.585, 17.096], [8.41, 5.324, 17.101], [4.708, 4.048, 13.118], [-0.237, 5.098, 15.141], [6.578, 3.955, 18.941], [1.616, 1.368, 14.982], [4.976, 9.483, 12.503], [8.669, 0.043, 14.272], [6.707, 8.964, 18.761], [1.49, 8.137, 16.901], [2.904, 5.94, 14.864], [3.416, 3.118, 15.504], [6.871, 7.268, 16.496]]}, "run_times": ["melt and quench of 2 cells with the learned potential PET-MAD, 64 runs (159 atoms): 1,975 to 6,452 s each on 4 vCPUs (AMD EPYC, Intel Xeon).", "r²SCAN relaxation, 127 runs (159 atoms): 155 to 1,009 s each on 16 vCPUs (AMD EPYC, Intel Xeon).", "HSE06 single point, 4 runs (159 atoms): 439 to 896 s each on 16 vCPUs (AMD EPYC, Intel Xeon).", "r²SCAN relaxation (159 atoms): 468 s on 16 vCPUs (AMD EPYC)."]}